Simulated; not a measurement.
{"formula": "C12H17NS2", "space_group": "P2_1", "property": "relaxed structure and formation energy", "method": {"name": "r²SCAN+rVV10", "program": "dft", "known_error": "On molecular and organic crystals with hydrogen in our tests, none with a Hubbard U, it put 14 formation energies 0.1 eV per atom below their measured enthalpies, and made volumes 5% too small, on average. Its competing phases and elements may have used any of our builds. Put on one zero, their energies agreed within 0.13 meV per atom in nine of ten, but about one magnetic run in fifty ended in another state."}, "notes": ["DFT took every step of the relaxation. No distortion of lower symmetry was looked for, except any that an order of spins or orbitals brings, so the crystal may be unstable against one.", "The hull is built from a list of measured and predicted phases of these elements, in the same method. Most of those were relaxed by a learned potential and then loosely by DFT, which in a few left the potential's cell as it was.", "The formation energy leaves out zero-point energy, which matters with so much hydrogen, and in our tests those of compounds rich in N–H bonds lay 0.06 to 0.19 eV per atom below their measured enthalpies.", "The cohesive energy is relative to free atoms, and not to free molecules.", "An organic compound can lie far above the hull and still keep, since its bonds change only over high barriers.", "The groups are judged by their atoms' distances, and leave out bonds to metals.", "A label such as C1 counts that element's sites, in the structure's order.", "The formation energy is relative to graphite, H₂ molecules, N₂ molecules and orthorhombic S₈.", "Our list of phases has no other structure of this formula, so none was compared.", "In a crystal of molecules, the gap in r²SCAN+rVV10 was typically 35 to 45% narrower than by G₀W₀ in our tests."], "structure": {"cell": {"a": 8.618, "b": 5.507, "c": 12.647, "beta": 106.24}, "sites": [["C", "2a", 0.0097, 0, 0.3556], ["C", "2a", 0.0046, 0.3124, 0.7364], ["C", "2a", 0.1479, 0.4546, 0.9596], ["C", "2a", 0.2373, 0.4011, 0.5932], ["C", "2a", 0.2522, 0.7902, 0.8625], ["C", "2a", 0.2741, 0.5633, 0.9133], ["C", "2a", 0.3184, 0.6114, 0.5503], ["C", "2a", 0.3573, 0.8708, 0.8046], ["C", "2a", 0.4112, 0.4294, 0.9123], ["C", "2a", 0.4182, 0.3004, 0.2814], ["C", "2a", 0.4827, 0.0112, 0.1447], ["C", "2a", 0.4881, 0.7295, 0.797], ["H", "2a", 0.0121, 0.2552, 0.5275], ["H", "2a", 0.0495, 0.6686, 0.6795], ["H", "2a", 0.073, 0.656, 0.2944], ["H", "2a", 0.1376, 0.0426, 0.3923], ["H", "2a", 0.1284, 0.2465, 0.7659], ["H", "2a", 0.1228, 0.567, 0.0244], ["H", "2a", 0.1466, 0.897, 0.8635], ["H", "2a", 0.1854, 0.2749, 0.9939], ["H", "2a", 0.2752, 0.2321, 0.5624], ["H", "2a", 0.2839, 0.3973, 0.683], ["H", "2a", 0.2795, 0.7869, 0.5744], ["H", "2a", 0.2876, 0.6075, 0.4604], ["H", "2a", 0.2878, 0.2809, 0.245], ["H", "2a", 0.3361, 0.0428, 0.7613], ["H", "2a", 0.3809, 0.8988, 0.1485], ["H", "2a", 0.4324, 0.2557, 0.954], ["H", "2a", 0.4446, 0.4876, 0.3097], ["N", "2a", 0.0604, 0.419, 0.5579], ["S", "2a", 0.0495, 0.932, 0.1441], ["S", "2a", 0.4618, 0.097, 0.4013]], "relaxed_in": "r²SCAN+rVV10", "before_relaxation": {"source": "a measured one from the Crystallography Open Database", "space_group": "P2_1", "cell": {"a": 8.685, "b": 5.672, "c": 12.799, "beta": 105.94}, "sites": [["C", "2a", 0.0037, 0, 0.3531], ["C", "2a", 0.008, 0.3183, 0.7376], ["C", "2a", 0.146, 0.4646, 0.9575], ["C", "2a", 0.2402, 0.4036, 0.5928], ["C", "2a", 0.2553, 0.7901, 0.8637], ["C", "2a", 0.2743, 0.5695, 0.9126], ["C", "2a", 0.3197, 0.6115, 0.5534], ["C", "2a", 0.3594, 0.867, 0.8062], ["C", "2a", 0.4089, 0.4385, 0.9105], ["C", "2a", 0.4194, 0.2948, 0.2813], ["C", "2a", 0.4859, 0.0159, 0.1459], ["C", "2a", 0.4863, 0.729, 0.7972], ["H", "2a", 0.0065, 0.3894, 0.4957], ["H", "2a", 0.0509, 0.6428, 0.6787], ["H", "2a", 0.0616, 0.6863, 0.2913], ["H", "2a", 0.1156, 0.0391, 0.3847], ["H", "2a", 0.1169, 0.2593, 0.7613], ["H", "2a", 0.1329, 0.5628, 0.0165], ["H", "2a", 0.1718, 0.8872, 0.8697], ["H", "2a", 0.1801, 0.3097, 0.987], ["H", "2a", 0.2713, 0.259, 0.5636], ["H", "2a", 0.278, 0.3949, 0.6714], ["H", "2a", 0.2832, 0.7566, 0.5788], ["H", "2a", 0.2871, 0.6141, 0.4746], ["H", "2a", 0.3059, 0.2881, 0.2443], ["H", "2a", 0.3437, 0.0142, 0.773], ["H", "2a", 0.3965, 0.9259, 0.1461], ["H", "2a", 0.4285, 0.2961, 0.9479], ["H", "2a", 0.4451, 0.4555, 0.3058], ["N", "2a", 0.0642, 0.4219, 0.5602], ["S", "2a", 0.047, 0.938, 0.1452], ["S", "2a", 0.4624, 0.0983, 0.399]]}}, "values": {"formation_energy_eV_per_atom": -0.065, "energy_above_hull_meV_per_atom": 135, "cohesive_energy_eV_per_atom": 4.54, "band_gap_eV": 3.0, "gap_is_direct": true, "least_direct_gap_eV": 3.0, "density_g_per_cm3": 1.38, "volume_Å3_per_atom": 9.0, "magnetic_order": "none", "covalent_groups_of_non_metals_per_formula_unit": {"C12H17NS2": 1}, "dimensions_of_bonding": 0, "is_polar": true, "nearest_neighbours_Å": {"H–N": 1.02, "C–H": 1.08, "C–C": 1.39, "C–S": 1.82}, "neighbours": {"C1 and C4": "2 H at 1.09 Å (107° apart), 1 N at 1.46 to 1.47 Å and 1 C at 1.53 Å (N–C–C 112 to 114°)", "C2, C3, C7 and C10": "2 H at 1.09 to 1.10 Å (108 to 109° apart), 1 C at 1.50 to 1.53 Å and 1 S at 1.82 to 1.84 Å (C–C–S 111 to 114°)", "C5, C8, C9 and C11": "1 H at 1.08 to 1.09 Å and 2 C at 1.39 to 1.40 Å (C–C–C 120 to 121°)", "C6 and C12": "3 C at 1.39 to 1.50 Å", "H1": "1 N at 1.02 Å, facing 1 N at 2.15 Å (N–H···N 169°)", "H2, H3, H4, H5, H6, H7, H8, H9, H10, H11, H12, H13, H14, H15, H16 and H17": "1 C at 1.08 to 1.10 Å", "N": "1 H at 1.02 Å and 2 C at 1.46 and 1.47 Å (C–N–C 114°)", "S1 and S2": "2 C at 1.82 to 1.84 Å (102° apart)"}, "lowest_mixture_of_other_formulas": [{"formula": "CH4", "space_group": "I-43m", "share_of_atoms": 0.508, "formation_energy_eV_per_atom": -0.258, "structure_is_from": "the Materials Project"}, {"formula": "C", "share_of_atoms": 0.273}, {"formula": "(NH4)2S5", "space_group": "P2_1/c", "share_of_atoms": 0.176, "formation_energy_eV_per_atom": -0.3, "structure_is_from": "the Materials Project"}, {"formula": "(NH4)2S", "space_group": "Fm-3m", "share_of_atoms": 0.043, "formation_energy_eV_per_atom": -0.377, "structure_is_from": "OQMD"}], "energy_above_that_mixture_meV_per_atom": 135}, "measured": ["Measured at 173 K: a = 8.685 Å, b = 5.672 Å, c = 12.799 Å and β = 105.94° (Park et al., Crystal Growth & Design, 2012; COD 4505518). The relaxed volume is 5.0% smaller. In the measured cell, the relaxed fractional coordinates put every atom but H within 0.06 Å of its measured place, and every H within 0.85 Å. A measured place of H is often rough, above all where it was found with X-rays, which hardly see H and put it too near the atom that it is bonded to."], "notes_on_the_results": {"notes": ["The strongest bonds, judged by their lengths, form separate C₁₂H₁₇NS₂ groups, and the shortest contact between those is H–H at 2.13 Å. Between atoms other than H it is N–N at 3.16 Å.", "Started from a learned potential's guess instead, DFT ends with 4 of the 64 atoms over 0.15 Å from the places that are given, by up to 1.42 Å for H. That is 161 meV higher for all 64 atoms together.", "No moments survive from a start with parallel spins.", "The band gap is direct, at the zone-boundary point k = (0.5, 0, −0.5). Here k is in the reciprocal axes of the conventional cell."]}, "run_times": {"relaxation_and_ground_state": ["The learned potential PET-MAD, first guess at the structure, which DFT may not use (64 atoms): 33 s on 4 vCPUs (Intel Xeon).", "r²SCAN+rVV10 single point, 2 runs (64 atoms, 18 k-points, spin-polarised): 18 to 20 s each on 16 vCPUs (AMD EPYC).", "r²SCAN+rVV10 relaxation, 6 runs (64 atoms): from 12 s (18 k-points, 2 steps) to 38 s (18 k-points, 12 steps) on 16 vCPUs (AMD EPYC), summing to 2.5 min.", "r²SCAN+rVV10 single point with band energies, 3 runs (64 atoms, 18 k-points): from 16 s (bands at 18 k-points) to 33 s (bands at 57 k-points) on 16 vCPUs (AMD EPYC), summing to 66 s.", "Together these used 69 vCPU-minutes."]}}